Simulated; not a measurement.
{"formula": "Sc5Ni2Pt", "space_group": "I4/mcm", "property": "Bader charges", "method": {"name": "r²SCAN, with Bader's analysis of the density", "program": "our DFT code", "known_error": "In our tests on over 100 crystals, our DFT code's and VASP's mean charges of an element differed by 0.01 e in the median, and by about 0.3 e at most, in perchlorates, where our DFT code's match a calculation with all the electrons."}, "notes": ["Sites are numbered by element in the order of the structure's list, and are given only where an element's atoms differ by 0.05 e or more.", "A Bader charge is not an oxidation state: in a salt it's usually smaller, and in an alloy it also counts how the atoms share the space.", "Our own script averages the atoms' charges, and gives any maximum of the density on a bond between two like atoms of a non-metal or metalloid to those atoms.", "Electrons between the atoms, as in an electride, count as an atom's unless the density has a maximum there.", "The values leave out spin–orbit coupling."], "structure": {"cell": {"a": 6.59, "c": 13.787}, "sites": [["Sc", "4c", 0, 0, 0], ["Sc", "16l", 0.1738, 0.6738, 0.1456], ["Ni", "8h", 0.3754, 0.8754, 0], ["Pt", "4a", 0, 0, 0.25]], "relaxed_in": "r²SCAN", "starting_structure": "a calculated one from the Alexandria database"}, "values": {"mean_charges_e": {"Sc": 1.42, "Ni": -1.93, "Pt": -3.25}, "charges_of_unlike_sites_e": {"Sc1": 1.33, "Sc2": 1.45}, "mean_basin_volumes_Å3": {"Sc": 12.5, "Ni": 24.0, "Pt": 39.0}}, "ground_state": {"method": "r²SCAN", "program": "our DFT code", "energy_above_hull_meV_per_atom": 20, "magnetic_order": "none"}, "run_times": {"this_property": ["Our DFT code, r²SCAN single point with Bader charges (16 atoms, 288 k-points): 66 s on 4 vCPUs (Intel Xeon)."]}}